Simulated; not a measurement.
{"series": "Exchange of hydroxide, oxide or water for L, with a charge of 0, to give Ge(IV) with 2 × L, at a net charge of −1", "what_changes": "the ligand L", "about": "These values are gathered from the members' own records, and the series may have further members that aren't given here. A pair of members is compared in the methods that have both. The methods disagree on it if two put it in opposite orders, each by more than any stated margin, and it's otherwise too close to tell if one is within that margin. Signs are counted likewise. A percentage is null where the mean size is within the margin. Agreement between methods doesn't show that they're right.", "quantities": [{"quantity": "log₁₀ K of exchange, with 12 outer waters", "methods_and_checks": ["Single points in def2-TZVPD and SMD water, with any CCSD(T) in a local approximation (DLPNO) and near its basis limit, on B3LYP-D4's structures and vibrations of the lowest forms that a learned potential proposed, at 25 °C. Any CCSD(T) has ωB97M-V's outer waters. All methods share their arrangements, which scatter by about 6 kJ/mol a solute, so small differences between members may be chance. We found too few measured constants of this sort to check it. As a rough guide, this is the check of our binding constants. Against 553 binding constants that were measured, or follow from measured constants, ωB97M-V's values with 12 outer waters were 2.5 powers of ten off on average (50% of their mean size), with a mean error of +1.8."], "members": [{"member": "acetate, as C₂H₄O₂", "note": "[Ge(C₂H₃O₂)(OH)₄]⁻ + C₂H₄O₂ ⇌ [Ge(C₂H₃O₂)₂(OH)₃]⁻ + H₂O.", "ωB97M-V": 1.0, "PBE0-D3(BJ)": 0.1, "r²SCAN-D4": 0.1, "CCSD(T)": 0.9}, {"member": "catecholate, as C₆H₆O₂", "note": "[Ge(C₆H₄O₂)(OH)₃]⁻ + C₆H₆O₂ ⇌ [Ge(C₆H₄O₂)₂(OH)(H₂O)]⁻ + H₂O.", "ωB97M-V": 7.1, "PBE0-D3(BJ)": 7.2, "r²SCAN-D4": 7.6}, {"member": "fluoride, as HF", "note": "[GeF(OH)₄]⁻ + HF ⇌ [GeF₂(OH)₃]⁻ + H₂O.", "ωB97M-V": 5.2, "PBE0-D3(BJ)": 4.7, "r²SCAN-D4": 3.6, "CCSD(T)": 4.7}, {"member": "glycinate, as C₂H₅NO₂", "note": "[Ge(C₂H₄NO₂)(OH)₄]⁻ + C₂H₅NO₂ ⇌ [Ge(C₂H₄NO₂)₂(OH)₃]⁻ + H₂O.", "ωB97M-V": -3.2, "PBE0-D3(BJ)": -3.1, "r²SCAN-D4": -5.2, "CCSD(T)": -2.9}, {"member": "malonate, as C₃H₄O₄", "note": "[Ge(C₃H₂O₄)(OH)₃(H₂O)]⁻ + C₃H₄O₄ ⇌ [Ge(C₃H₂O₄)₂(OH)(H₂O)]⁻ + 2 H₂O.", "ωB97M-V": 6.2, "PBE0-D3(BJ)": 6.6, "r²SCAN-D4": 4.8}, {"member": "oxalate, as C₂H₂O₄", "note": "[Ge(C₂O₄)(OH)₃(H₂O)]⁻ + C₂H₂O₄ ⇌ [Ge(C₂O₄)₂(OH)(H₂O)]⁻ + 2 H₂O.", "ωB97M-V": 5.1, "PBE0-D3(BJ)": 6.3, "r²SCAN-D4": 3.8, "CCSD(T)": 5.7}, {"member": "peroxide, as H₂O₂", "note": "[Ge(HO₂)(OH)₄]⁻ + H₂O₂ ⇌ [Ge(HO₂)₂(OH)₃]⁻ + H₂O.", "ωB97M-V": 1.2, "PBE0-D3(BJ)": 0.8, "r²SCAN-D4": 0.2, "CCSD(T)": 1.5}, {"member": "phosphate, as H₃PO₄", "note": "[Ge(HPO₄)(OH)₃]⁻ + H₃PO₄ + H₂O ⇌ [Ge(H₂PO₄)₂(OH)₃(H₂O)]⁻.", "ωB97M-V": 5.5, "PBE0-D3(BJ)": 3.2, "r²SCAN-D4": 6.7}, {"member": "silicate, as H₄SiO₄", "note": "[Ge(H₃SiO₄)(OH)₄]⁻ + H₄SiO₄ ⇌ [Ge(H₃SiO₄)₂(OH)₃(H₂O)]⁻.", "ωB97M-V": 0.7, "PBE0-D3(BJ)": -0.2, "r²SCAN-D4": 0.9}], "agreement": {"margin": 0.5, "all methods": {"on_each_member's_sign": {"agree": 6, "disagree": 0, "too_close_to_tell": 3}, "on_each_pair's_order": {"agree": 28, "disagree": 4, "too_close_to_tell": 4}}, "PBE0-D3(BJ) against ωB97M-V": {"on_each_member's_sign": {"agree": 7, "disagree": 0, "too_close_to_tell": 2}, "on_each_pair's_order": {"agree": 29, "disagree": 0, "too_close_to_tell": 7}, "mean_difference": -0.356, "mean_absolute_difference_as_percent_of_the_mean_size": 19.3, "mean_absolute_difference_in_changes_between_members_as_percent_of_their_mean_size": 29.0}, "r²SCAN-D4 against ωB97M-V": {"on_each_member's_sign": {"agree": 7, "disagree": 0, "too_close_to_tell": 2}, "on_each_pair's_order": {"agree": 29, "disagree": 1, "too_close_to_tell": 6}, "mean_difference": -0.7, "mean_absolute_difference_as_percent_of_the_mean_size": 28.7, "mean_absolute_difference_in_changes_between_members_as_percent_of_their_mean_size": 32.1}, "CCSD(T) against ωB97M-V": {"on_each_member's_sign": {"agree": 5, "disagree": 0}, "on_each_pair's_order": {"agree": 8, "disagree": 0, "too_close_to_tell": 2}, "mean_difference": 0.12, "mean_absolute_difference_as_percent_of_the_mean_size": 11.5, "mean_absolute_difference_in_changes_between_members_as_percent_of_their_mean_size": 12.4}}}, {"quantity": "log₁₀ K of exchange, with no outer waters", "methods_and_checks": ["Single points in def2-TZVPD and SMD water, with any CCSD(T) in a local approximation (DLPNO) and near its basis limit, on B3LYP-D4's structures and vibrations of the lowest forms that a learned potential proposed, at 25 °C. Each species' form was chosen by ωB97M-V, allowing for outer waters, and so needn't be its lowest without them, or in another method. We found too few measured constants of this sort to check it. As a rough guide, this is the check of our binding constants. Against 553 binding constants that were measured, or follow from measured constants, ωB97M-V's values with no outer waters were 9.3 powers of ten off on average (185% of their mean size), with a mean error of +9.3."], "members": [{"member": "acetate, as C₂H₄O₂", "note": "[Ge(C₂H₃O₂)(OH)₄]⁻ + C₂H₄O₂ ⇌ [Ge(C₂H₃O₂)₂(OH)₃]⁻ + H₂O.", "ωB97M-V": -0.3, "PBE0-D3(BJ)": -0.6, "r²SCAN-D4": -0.4, "LC-ωPBE-D3(BJ)": -0.4, "CCSD(T)": -0.4}, {"member": "catecholate, as C₆H₆O₂", "note": "[Ge(C₆H₄O₂)(OH)₃]⁻ + C₆H₆O₂ ⇌ [Ge(C₆H₄O₂)₂(OH)(H₂O)]⁻ + H₂O.", "ωB97M-V": 1.4, "PBE0-D3(BJ)": 0.7, "r²SCAN-D4": 2.0, "LC-ωPBE-D3(BJ)": 0.8}, {"member": "fluoride, as HF", "note": "[GeF(OH)₄]⁻ + HF ⇌ [GeF₂(OH)₃]⁻ + H₂O.", "ωB97M-V": 9.7, "PBE0-D3(BJ)": 9.6, "r²SCAN-D4": 10.0, "LC-ωPBE-D3(BJ)": 10.0, "CCSD(T)": 9.3}, {"member": "glycinate, as C₂H₅NO₂", "note": "[Ge(C₂H₄NO₂)(OH)₄]⁻ + C₂H₅NO₂ ⇌ [Ge(C₂H₄NO₂)₂(OH)₃]⁻ + H₂O.", "ωB97M-V": 0.2, "PBE0-D3(BJ)": 0.5, "r²SCAN-D4": -0.3, "LC-ωPBE-D3(BJ)": 0.4, "CCSD(T)": 0.4}, {"member": "malonate, as C₃H₄O₄", "note": "[Ge(C₃H₂O₄)(OH)₃(H₂O)]⁻ + C₃H₄O₄ ⇌ [Ge(C₃H₂O₄)₂(OH)(H₂O)]⁻ + 2 H₂O.", "ωB97M-V": 5.9, "PBE0-D3(BJ)": 6.5, "r²SCAN-D4": 6.1, "LC-ωPBE-D3(BJ)": 7.0}, {"member": "oxalate, as C₂H₂O₄", "note": "[Ge(C₂O₄)(OH)₃(H₂O)]⁻ + C₂H₂O₄ ⇌ [Ge(C₂O₄)₂(OH)(H₂O)]⁻ + 2 H₂O.", "ωB97M-V": 8.8, "PBE0-D3(BJ)": 9.2, "r²SCAN-D4": 8.6, "LC-ωPBE-D3(BJ)": 9.9, "CCSD(T)": 9.4}, {"member": "peroxide, as H₂O₂", "note": "[Ge(HO₂)(OH)₄]⁻ + H₂O₂ ⇌ [Ge(HO₂)₂(OH)₃]⁻ + H₂O.", "ωB97M-V": 0.1, "PBE0-D3(BJ)": -0.2, "r²SCAN-D4": 0.5, "LC-ωPBE-D3(BJ)": -0.2, "CCSD(T)": 0.4}, {"member": "phosphate, as H₃PO₄", "note": "[Ge(HPO₄)(OH)₃]⁻ + H₃PO₄ ⇌ [Ge(H₂PO₄)₂(OH)₃]⁻.", "ωB97M-V": 3.4, "PBE0-D3(BJ)": 2.9, "r²SCAN-D4": 4.3, "LC-ωPBE-D3(BJ)": 2.7, "CCSD(T)": 1.0}, {"member": "silicate, as H₄SiO₄", "note": "[Ge(H₃SiO₄)(OH)₄]⁻ + H₄SiO₄ ⇌ [Ge(H₃SiO₄)₂(OH)₃]⁻ + H₂O.", "ωB97M-V": 0.8, "PBE0-D3(BJ)": 1.2, "r²SCAN-D4": 0.9, "LC-ωPBE-D3(BJ)": 1.4, "CCSD(T)": 0.5}], "agreement": {"margin": 0.5, "all methods": {"on_each_member's_sign": {"agree": 5, "disagree": 0, "too_close_to_tell": 4}, "on_each_pair's_order": {"agree": 27, "disagree": 2, "too_close_to_tell": 7}}, "PBE0-D3(BJ) against ωB97M-V": {"on_each_member's_sign": {"agree": 6, "disagree": 0, "too_close_to_tell": 3}, "on_each_pair's_order": {"agree": 30, "disagree": 0, "too_close_to_tell": 6}, "mean_difference": -0.0222, "mean_absolute_difference_as_percent_of_the_mean_size": 11.8, "mean_absolute_difference_in_changes_between_members_as_percent_of_their_mean_size": 12.4}, "r²SCAN-D4 against ωB97M-V": {"on_each_member's_sign": {"agree": 6, "disagree": 0, "too_close_to_tell": 3}, "on_each_pair's_order": {"agree": 32, "disagree": 0, "too_close_to_tell": 4}, "mean_difference": 0.189, "mean_absolute_difference_as_percent_of_the_mean_size": 10.8, "mean_absolute_difference_in_changes_between_members_as_percent_of_their_mean_size": 11.5}, "LC-ωPBE-D3(BJ) against ωB97M-V": {"on_each_member's_sign": {"agree": 6, "disagree": 0, "too_close_to_tell": 3}, "on_each_pair's_order": {"agree": 30, "disagree": 1, "too_close_to_tell": 5}, "mean_difference": 0.178, "mean_absolute_difference_as_percent_of_the_mean_size": 16.3, "mean_absolute_difference_in_changes_between_members_as_percent_of_their_mean_size": 18.1}, "CCSD(T) against ωB97M-V": {"on_each_member's_sign": {"agree": 3, "disagree": 0, "too_close_to_tell": 4}, "on_each_pair's_order": {"agree": 14, "disagree": 0, "too_close_to_tell": 7}, "mean_difference": -0.3, "mean_absolute_difference_as_percent_of_the_mean_size": 18.5, "mean_absolute_difference_in_changes_between_members_as_percent_of_their_mean_size": 21.5}}}, {"quantity": "the product's shortest bond from the centre to that ligand, in Å", "methods_and_checks": ["B3LYP-D4 in C-PCM water, with no outer waters. Each species' form was chosen by ωB97M-V, allowing for outer waters, and so needn't be its lowest without them, or in another method."], "members": [{"member": "acetate, as C₂H₄O₂", "note": "In [Ge(C₂H₃O₂)₂(OH)₃]⁻.", "B3LYP-D4": 1.918}, {"member": "catecholate, as C₆H₆O₂", "note": "In [Ge(C₆H₄O₂)₂(OH)(H₂O)]⁻.", "B3LYP-D4": 1.89}, {"member": "fluoride, as HF", "note": "In [GeF₂(OH)₃]⁻.", "B3LYP-D4": 1.838}, {"member": "glycinate, as C₂H₅NO₂", "note": "In [Ge(C₂H₄NO₂)₂(OH)₃]⁻.", "B3LYP-D4": 1.989}, {"member": "malonate, as C₃H₄O₄", "note": "In [Ge(C₃H₂O₄)₂(OH)(H₂O)]⁻.", "B3LYP-D4": 1.893}, {"member": "oxalate, as C₂H₂O₄", "note": "In [Ge(C₂O₄)₂(OH)(H₂O)]⁻.", "B3LYP-D4": 1.904}, {"member": "peroxide, as H₂O₂", "note": "In [Ge(HO₂)₂(OH)₃]⁻.", "B3LYP-D4": 1.912}, {"member": "phosphate, as H₃PO₄", "note": "In [Ge(H₂PO₄)₂(OH)₃]⁻.", "B3LYP-D4": 1.93}, {"member": "silicate, as H₄SiO₄", "note": "In [Ge(H₃SiO₄)₂(OH)₃]⁻.", "B3LYP-D4": 1.818}]}]}